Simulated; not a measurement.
{"film": "amorphous HfSiO₄", "guest": "W", "charge": "+2", "method": "Plane-wave PAW DFT in our DFT code, at Γ, in fixed periodic cells with one added atom of the guest. Many starts were proposed by a learned potential, and r²SCAN found every structure here, with a cutoff of 330 eV, coarse grids and a held total spin. Energies are single points at those structures, with a free spin and the program's search for lower electronic states, in r²SCAN, r²SCAN+rVV10 and PBEsol at 570 eV, and in HSE06 and DD-PBE0 at 510 eV. (The cutoffs are smooth, and the program's warnings quote their upper ends, 10% higher.) Another method may prefer another site, spin or path than r²SCAN's. DD-PBE0 is PBE0 with 1/ε∞ of exact exchange, here 0.33. A full shell with a wide gap was tested for a magnetic state only in r²SCAN. There is no spin–orbit coupling, and no thermal or zero-point term. A cell's highest filled and lowest empty Kohn–Sham levels are given where they lie at the guest, shifted for its images, which can put them outside the gap.", "cells": "The film is modelled by 6 periodic cells, with no surface, which were chosen from 8 for a low energy, a wide gap and few dangling bonds. First the learned potential PET-MAD-S 1.6 quenched them from the melt at a median rate of about 70 K/ps, with springs to keep hot anions from pairing. r²SCAN, in an earlier build of our DFT code, then aged each by keeping whichever of over 100 local disturbances lowered it, and r²SCAN+rVV10 relaxed it to zero stress. This record uses 3 of them.", "check_against_measurements": "This film and charge haven't been checked. In the method's main check, which it missed, singly charged ions' barriers in SiO₂ and As₂Se₃ were about a quarter too low. Six looser comparisons were from 56% too low to 31% too high, and four disputed or doubtful measurements were missed by factors of 2 to 9.", "known_errors": "Cells' barriers scatter by a median 21% of their mean. A missed chain leaves a barrier too high, and a missed site too low. Searched twice as hard from another seed, 11 barriers under 2.8 eV moved by a mean of 7% (37% at worst). Higher ones are usually too high: 11 moved by a mean of 12% (39% at worst), mostly downwards. The RPA, at r²SCAN's structures, differed from 113 full shells' barriers by a mean of 4%, and VASP's r²SCAN from 14 barriers by 1%. In cells four times as large, 9 barriers at charge +1 moved by a mean of 1.4%, and 3 other saddles weren't found again. Real films have rarer and deeper traps, and other defects, than a few small cells do.", "film_alone": {"atoms_in_a_cell": {"Hf": 18, "O": 72, "Si": 18}, "density_g_per_cm3": 5.52, "r²SCAN_permittivity_at_Γ_as_a_median_of_three_cells": {"static": 8.7, "optical": 3.03}, "gap_at_Γ_eV": {"r²SCAN": 4.81, "r²SCAN+rVV10": 4.77, "PBEsol": 4.25, "HSE06": 5.96, "DD-PBE0": 7.52}}, "definitions": "A cell's barrier is the highest top on the lowest chain of hops found that takes the guest from its lowest site to a site at least 10 Å away, and counts from the lowest site. The search, in r²SCAN, pulled the guest from the low sites in many directions, ran elastic bands between some of them, converged the saddles that mattered, and relaxed to both sides of each. The other methods were run only at the first site and r²SCAN's one or two highest tops, so they can miss their own highest. It's that atom's own barrier, with no field and no other defect. The charge is the whole cell's, and the barrier has no correction for its images. The film's strain energy is that of its atoms as they stand, with the guest taken away, over the untouched film. Its lasting change compares the last site with the first, each emptied and relaxed. Two of the film's atoms count as bonded up to 0.33 Å over their covalent radii's sum, unless both are Si, Ge, B or P and they share two or more N, O or C neighbours. A bond is listed as broken or made only if their distance also changes by over 0.5 Å, and a metal's contacts with metals, Si or Ge aren't listed.", "this_charge's_mean_energy_over_the_stablest_at_mid-gap_eV": {"r²SCAN": 0.03, "HSE06": 0.24}, "mean_barrier_eV": {"r²SCAN": 2.63, "r²SCAN+rVV10": 2.62, "PBEsol": 2.42, "HSE06": 2.68, "DD-PBE0": 2.72}, "methods_spread_percent_of_r²SCAN's": 11, "methods_agree_on_the_cells'_order": false, "rates": {"about": "log₁₀ of the rate a second of such a move, from each method's mean barrier, with an assumed prefactor of 10¹³ a second, no field, and the film and the charge unchanged. An error of 0.2 eV is 1.5 powers of ten at 400 °C.", "100 °C": {"r²SCAN": -22.5, "r²SCAN+rVV10": -22.4, "PBEsol": -19.7, "HSE06": -23.2, "DD-PBE0": -23.7, "r²SCAN's_slowest_and_fastest_cells": [-30.7, -15.8]}, "400 °C": {"r²SCAN": -6.7, "r²SCAN+rVV10": -6.6, "PBEsol": -5.1, "HSE06": -7.1, "DD-PBE0": -7.4, "r²SCAN's_slowest_and_fastest_cells": [-11.2, -3.0]}}, "by_cell": {"cell 1": {"search": "10 paths that a learned potential proposed, 1263 pulls (41 of them drawing together atoms of the film that had lost a bond) and 28 bands met 455 sites and 126 converged saddles, in 44,117 force calls, of which the last 5,429 gained little or nothing.", "barrier_eV": {"r²SCAN": 3.23, "r²SCAN+rVV10": 3.19, "PBEsol": 2.87, "HSE06": 3.3, "DD-PBE0": 3.38}, "r²SCAN": {"lowest_site": {"film's_bonds_changed": {"broken": {"Hf–O": 5, "Si–O": 2}, "made": {"Hf–O": 4}}, "neighbours_Å": "O 1.92, O 1.93, O 2.19, O 2.19, Si 2.44", "guest's_Bader_charge_e": 1.81, "cell's_moment_μB": 2.0, "guest's_Hirshfeld_moment_μB": 1.56, "highest_filled_level": {"over_the_film's_valence_edge_eV": 1.77, "share_on_the_guest": 0.64}, "lowest_empty_level": {"over_the_film's_valence_edge_eV": 3.06, "share_on_the_guest": 0.64}, "film's_strain_energy_eV": 8.59, "atoms_within_3.6_Å_of_the_guest_xyz": "O -1.34 0.76 1.15; O 0.25 1.70 -0.88; O 1.50 -1.06 -1.19; O 0.00 -2.12 0.52; Si 1.50 0.00 1.91; O -2.89 -1.17 -0.74; O 2.57 -1.25 1.47; Si -1.55 2.24 1.82; Si -0.07 3.28 -0.59; O 0.73 -0.40 3.29; Hf 2.09 -2.71 -0.01; O -0.34 -0.58 -3.36; Si 2.72 -0.38 -2.07; O -0.87 3.31 0.81; O 2.49 1.25 2.22; Si -1.10 -3.17 1.19"}, "highest_top": {"distance_from_the_lowest_site_Å": 6.1, "film's_bonds_changed_since_then": {"broken": {"Hf–O": 1}, "made": {"Hf–O": 2, "Si–O": 1}}, "neighbours_Å": "O 1.97, O 2.06, O 2.08, O 2.08, Hf 2.71, O 2.74", "guest's_Bader_charge_e": 1.47, "cell's_moment_μB": 2.0, "guest's_Hirshfeld_moment_μB": 1.47, "highest_filled_level": {"over_the_film's_valence_edge_eV": 1.3, "share_on_the_guest": 0.6}, "lowest_empty_level": {"over_the_film's_valence_edge_eV": 2.51, "share_on_the_guest": 0.62}, "film's_strain_energy_eV": 3.52, "atoms_within_3.6_Å_of_the_guest_xyz": "O -0.51 -0.85 1.70; O 1.19 1.37 0.97; O 0.75 0.46 -1.88; O -1.14 -1.29 -1.16; Hf -1.63 0.58 -2.08; O -0.84 2.31 -1.21; Hf 1.53 -0.52 2.31; Hf 2.26 1.79 -0.84; Si -1.57 -2.16 1.73; O 3.16 -0.02 -0.98; O 1.40 -2.52 -1.68; O -2.91 -1.61 0.92; O -3.30 0.46 -0.88; Hf 2.04 -0.93 -2.72; O -0.84 -3.30 0.91; Hf -0.40 -3.40 -1.08"}, "hops": [{"top_eV": 2.39, "top_is": "the highest point of a pull or a band, as no saddle converged", "neighbours_at_the_top_Å": "O 2.07, O 2.22, O 2.24, O 2.42, O 2.86", "next_site_eV": 2.06, "neighbours_there_Å": "O 2.00, O 2.01, O 2.20, O 2.28, O 2.69", "guest_moves_Å": 2.3, "film's_largest_move_Å": 1.4, "lesser_sites_passed": 1}, {"top_eV": 2.93, "neighbours_at_the_top_Å": "O 2.01, O 2.01, O 2.05, O 2.75", "next_site_eV": 2.17, "neighbours_there_Å": "O 2.01, O 2.12, O 2.14, O 2.21, O 2.26, Hf 2.72", "guest_moves_Å": 2.6, "film's_largest_move_Å": 0.5, "lesser_sites_passed": 3}, {"top_eV": 3.23, "neighbours_at_the_top_Å": "O 1.97, O 2.06, O 2.08, O 2.08, Hf 2.71, O 2.74", "next_site_eV": 2.59, "neighbours_there_Å": "O 2.07, O 2.09, O 2.10, O 2.17, O 2.32, O 2.33", "guest_moves_Å": 2.8, "film's_largest_move_Å": 1.2, "lesser_sites_passed": 14}, {"top_eV": 3.19, "neighbours_at_the_top_Å": "O 2.08, O 2.12, O 2.14, O 2.17, O 2.26, O 2.48, Hf 2.69, O 2.88", "next_site_eV": 1.82, "neighbours_there_Å": "O 2.09, O 2.10, O 2.14, O 2.16, O 2.22, O 2.65, Hf 2.71", "guest_moves_Å": 1.3, "film's_largest_move_Å": 0.6, "lesser_sites_passed": 1}, {"top_eV": 2.75, "neighbours_at_the_top_Å": "O 1.95, O 1.99, O 2.06, O 2.08, O 2.37", "next_site_eV": 1.75, "neighbours_there_Å": "O 1.91, O 1.98, O 2.08, O 2.20, O 2.32", "guest_moves_Å": 1.5, "film's_largest_move_Å": 1.2, "lesser_sites_passed": 1}, {"top_eV": 2.69, "neighbours_at_the_top_Å": "O 1.96, O 1.96, O 2.18, O 2.26, O 2.48, O 2.63, Hf 2.71, O 2.83", "next_site_eV": 2.17, "neighbours_there_Å": "O 1.97, O 2.04, O 2.14, O 2.17, O 2.21, O 2.31", "guest_moves_Å": 2.0, "film's_largest_move_Å": 1.4, "lesser_sites_passed": 1}], "film's_bonds_changed_at_the_end": {"broken": {"Hf–O": 8}, "made": {"Hf–O": 9, "Si–O": 2}}, "lasting_change_in_the_film_eV": -0.06}}, "cell 2": {"search": "10 paths that a learned potential proposed, 230 pulls and 10 bands met 119 sites and 29 converged saddles, in 8,408 force calls, of which the last 3,957 gained little or nothing.", "barrier_eV": {"r²SCAN": 2.54, "r²SCAN+rVV10": 2.52, "PBEsol": 2.16, "HSE06": 2.58, "DD-PBE0": 2.61}, "r²SCAN": {"lowest_site": {"film's_bonds_changed": {"broken": {"Hf–O": 3}, "made": {"Hf–O": 2}}, "neighbours_Å": "O 2.10, O 2.12, O 2.21, O 2.27", "guest's_Bader_charge_e": 1.47, "cell's_moment_μB": 4.0, "guest's_Hirshfeld_moment_μB": 3.35, "highest_filled_level": {"over_the_film's_valence_edge_eV": 2.02, "share_on_the_guest": 0.68}, "film's_strain_energy_eV": 2.54, "atoms_within_3.6_Å_of_the_guest_xyz": "O -1.26 1.36 -0.98; O -1.83 -0.78 0.73; O 1.62 0.88 -1.21; O 1.43 -1.30 1.19; O -0.28 0.05 -3.01; Si -1.52 1.06 -2.59; Hf -3.09 0.85 -0.07; Si 2.78 1.64 -0.33; O -1.43 -2.44 -1.72; O 3.09 0.73 0.99; Si 0.92 -2.80 1.69; Si 3.03 -0.81 1.40"}, "highest_top": {"distance_from_the_lowest_site_Å": 5.5, "film's_bonds_changed_since_then": {"broken": {"Hf–O": 2}, "made": {"Hf–O": 3}}, "neighbours_Å": "O 2.03, O 2.13, O 2.19, O 2.51, O 2.56", "guest's_Bader_charge_e": 1.45, "cell's_moment_μB": 4.0, "guest's_Hirshfeld_moment_μB": 3.03, "highest_filled_level": {"over_the_film's_valence_edge_eV": 2.03, "share_on_the_guest": 0.63}, "lowest_empty_level": {"over_the_film's_valence_edge_eV": 3.26, "share_on_the_guest": 0.53}, "film's_strain_energy_eV": 2.73, "atoms_within_3.6_Å_of_the_guest_xyz": "O -1.20 0.94 -1.34; O 1.34 1.12 -1.22; O -0.81 -2.02 0.23; O 1.19 -1.65 -1.47; O -2.47 -0.17 0.66; Hf 2.80 -0.33 -0.69; Si -2.74 0.75 -0.68; Si -2.22 -1.75 1.02; O 2.81 0.48 1.05; Hf 0.16 2.48 -1.97; O -0.58 3.13 0.29; Hf 0.96 -3.14 -0.06; O -0.16 2.04 2.61; O 0.64 -0.47 3.32; O 1.18 -2.77 1.91"}, "hops": [{"top_eV": 1.94, "neighbours_at_the_top_Å": "O 2.17, O 2.29, O 2.32, O 2.33, O 2.50", "next_site_eV": 1.24, "neighbours_there_Å": "O 2.18, O 2.20, O 2.24, O 2.27", "guest_moves_Å": 3.5, "film's_largest_move_Å": 1.2, "lesser_sites_passed": 3}, {"top_eV": 2.15, "neighbours_at_the_top_Å": "O 2.11, O 2.13, O 2.33, O 2.71", "next_site_eV": 0.99, "neighbours_there_Å": "O 2.14, O 2.16, O 2.22, O 2.23, O 2.81, O 2.85", "guest_moves_Å": 1.5, "film's_largest_move_Å": 0.8}, {"top_eV": 1.97, "top_is": "the highest point of a pull or a band, as no saddle converged", "neighbours_at_the_top_Å": "O 2.11, O 2.12, O 2.22, O 2.30, O 2.85, Si 3.15", "next_site_eV": 1.22, "neighbours_there_Å": "O 2.03, O 2.06, O 2.11, O 2.15", "guest_moves_Å": 2.1, "film's_largest_move_Å": 0.6, "lesser_sites_passed": 1}, {"top_eV": 2.54, "neighbours_at_the_top_Å": "O 2.03, O 2.13, O 2.19, O 2.51, O 2.56", "next_site_eV": 1.27, "neighbours_there_Å": "O 2.06, O 2.08, O 2.15, O 2.33, O 2.65", "guest_moves_Å": 2.3, "film's_largest_move_Å": 0.7, "lesser_sites_passed": 2}, {"top_eV": 2.27, "neighbours_at_the_top_Å": "O 2.00, O 2.04, O 2.33, O 2.44, O 2.75", "next_site_eV": 0.61, "neighbours_there_Å": "O 2.06, O 2.09, O 2.17, O 2.18", "guest_moves_Å": 2.3, "film's_largest_move_Å": 0.5}, {"top_eV": 1.47, "neighbours_at_the_top_Å": "O 2.06, O 2.14, O 2.32, O 2.34, O 2.52", "next_site_eV": 0.76, "neighbours_there_Å": "O 2.06, O 2.08, O 2.13, O 2.23", "guest_moves_Å": 2.5, "film's_largest_move_Å": 0.4, "lesser_sites_passed": 1}], "film's_bonds_changed_at_the_end": {"broken": {"Hf–O": 1}, "made": {"Hf–O": 1}}, "lasting_change_in_the_film_eV": 0.0}}, "cell 3": {"search": "259 pulls and 13 bands met 108 sites and 21 converged saddles, in 7,705 force calls, of which the last 4,037 gained little or nothing.", "barrier_eV": {"r²SCAN": 2.13, "r²SCAN+rVV10": 2.16, "PBEsol": 2.23, "HSE06": 2.15, "DD-PBE0": 2.18}, "r²SCAN": {"lowest_site": {"film's_bonds_changed": "none", "neighbours_Å": "O 2.10, O 2.14, O 2.17, O 2.30, O 2.47", "guest's_Bader_charge_e": 1.49, "cell's_moment_μB": 4.0, "guest's_Hirshfeld_moment_μB": 3.14, "highest_filled_level": {"over_the_film's_valence_edge_eV": 2.28, "share_on_the_guest": 0.67}, "film's_strain_energy_eV": 2.65, "atoms_within_3.6_Å_of_the_guest_xyz": "O -0.31 1.17 -1.71; O -1.61 -1.30 -0.55; O 1.25 1.74 0.37; O 0.42 -1.72 1.47; O 0.82 -1.45 -1.82; O -3.00 0.69 0.60; Hf 0.11 3.05 -0.80; Si -3.11 -0.70 -0.20; Hf -0.80 -2.61 -2.01; Si 2.84 1.69 0.78; O 3.20 0.15 1.17; Hf 0.28 0.24 -3.42; O 2.22 0.56 -2.68; Hf -0.62 -1.42 3.21"}, "highest_top": {"distance_from_the_lowest_site_Å": 7.1, "film's_bonds_changed_since_then": "none", "neighbours_Å": "O 1.92, O 2.09, O 2.86", "guest's_Bader_charge_e": 1.44, "cell's_moment_μB": 4.0, "guest's_Hirshfeld_moment_μB": 3.37, "highest_filled_level": {"over_the_film's_valence_edge_eV": 1.01, "share_on_the_guest": 0.68}, "lowest_empty_level": {"over_the_film's_valence_edge_eV": 1.95, "share_on_the_guest": 0.71}, "film's_strain_energy_eV": 1.96, "atoms_within_3.6_Å_of_the_guest_xyz": "O 1.80 -0.50 0.44; O -1.85 0.88 -0.42; O -0.86 0.38 -2.70; O 0.59 0.64 2.79; O -0.92 2.39 1.55; O -1.89 0.15 2.33; Si -1.78 2.47 0.18; Si -2.36 0.31 -1.94; Si -0.87 1.30 2.77; Hf 1.74 -2.77 0.47; O -0.12 -3.31 0.38; O -0.89 3.17 -0.94; O -2.72 -1.21 -1.75"}, "hops": [{"top_eV": 1.53, "neighbours_at_the_top_Å": "O 1.96, O 1.96", "next_site_eV": 0.1, "neighbours_there_Å": "O 2.07, O 2.16, O 2.17, O 2.31", "guest_moves_Å": 3.3, "film's_largest_move_Å": 0.7, "lesser_sites_passed": 2}, {"top_eV": 1.0, "top_is": "the highest point of a pull or a band, as no saddle converged", "neighbours_at_the_top_Å": "O 1.99, O 2.06, O 2.54, O 2.60", "next_site_eV": 0.0, "neighbours_there_Å": "O 2.12, O 2.17, O 2.18, O 2.20", "guest_moves_Å": 1.8, "film's_largest_move_Å": 0.6}, {"top_eV": 2.06, "neighbours_at_the_top_Å": "O 2.07, O 2.17, O 2.23, O 2.29, O 2.82", "next_site_eV": 1.69, "neighbours_there_Å": "O 1.96, O 2.14, O 2.20, O 2.79", "guest_moves_Å": 3.4, "film's_largest_move_Å": 0.5, "lesser_sites_passed": 5}, {"top_eV": 2.13, "neighbours_at_the_top_Å": "O 1.92, O 2.09, O 2.86", "next_site_eV": 0.71, "neighbours_there_Å": "O 2.09, O 2.10, O 2.19, O 2.33", "guest_moves_Å": 2.0, "film's_largest_move_Å": 0.5}, {"top_eV": 1.56, "top_is": "the highest point of a pull or a band, as no saddle converged", "neighbours_at_the_top_Å": "O 1.96, O 2.11, O 2.50, O 2.64", "next_site_eV": 1.29, "neighbours_there_Å": "O 1.96, O 2.17, O 2.23", "guest_moves_Å": 1.0, "film's_largest_move_Å": 0.6, "lesser_sites_passed": 1}, {"top_eV": 1.88, "neighbours_at_the_top_Å": "O 2.04, O 2.17, O 2.26, O 2.47, O 2.76", "next_site_eV": 0.74, "neighbours_there_Å": "O 2.07, O 2.08, O 2.16, O 2.25", "guest_moves_Å": 1.8, "film's_largest_move_Å": 0.6, "lesser_sites_passed": 1}], "film's_bonds_changed_at_the_end": {"broken": {"Hf–O": 1}}, "lasting_change_in_the_film_eV": 0.0}}}, "run_times": ["further relaxations at one charge, in r²SCAN at the searches' cutoff, in our DFT code, 3 runs (109 atoms): 137 to 177 s each on one H100.", "a stretch of the search for hops, in r²SCAN at the searches' cutoff, in our DFT code, 8 runs (109 atoms): 763 to 4,222 s each on one H100.", "searches for saddles and their ends with a learned potential, and not DFT, 4 runs (109 atoms): 282 to 333 s each on one shared H100.", "saddles from proposed paths, in r²SCAN at the searches' cutoff, in our DFT code, 2 runs (109 atoms): 398 to 682 s each on one H100.", "bands that could complete a lower chain, in r²SCAN at the searches' cutoff, in our DFT code, 3 runs (109 atoms): 121 to 141 s each on one H100.", "single points in r²SCAN, with the search for lower states, in our DFT code, 10 runs (108 to 109 atoms): 219 to 2,377 s each on 8 vCPUs (AMD EPYC 9755, Intel Xeon 6975P-C).", "single points in r²SCAN, then r²SCAN+rVV10, then PBEsol, with the search for lower states, in our DFT code, 8 runs (109 atoms): 284 to 760 s each on 8 vCPUs (AMD EPYC 9755).", "single points in HSE06, then DD-PBE0, with the search for lower states, in our DFT code, 8 runs (109 atoms): 37 to 79 s each on one H100.", "relaxations of the film with the guest taken out, in r²SCAN at the searches' cutoff, in our DFT code, 3 runs (108 atoms): 207 to 497 s each on 4 vCPUs (AMD EPYC 9755)."]}